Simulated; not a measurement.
{"what": "Modifying a surface, as before an etch: added I, on bare Pd(111)", "coverage": "6 I atoms in the cell, which is 7.6 per nm², or 1/2 for each (1×1) cell of the unreconstructed face", "series": "The coverage changes, through 1, 3, 4, 6 and 9 in the cell.", "method": "Plane-wave PAW DFT in our DFT code, with a smooth cutoff centred on 570 eV, a shifted 4×4 mesh, a dipole correction, and Gaussian smearing of 0.2 eV, extrapolated to zero. Slabs and gases were relaxed in r²SCAN+rVV10. RPBE and rev-vdW-DF2 are single points on the r²SCAN+rVV10 structures and lattice, and of those only rev-vdW-DF2 has dispersion. The cell keeps the untreated lattice, so a modified layer can be strained. Energies have no zero-point, thermal or spin–orbit terms, and none is a barrier. Each slab's energy had a search for lower electronic states, spin-polarised ones included. Each gas is the lowest of a few shapes, in each functional's own lowest spin, which needn't be the measured ground state.", "starting_surface": "Pd₆₀, over 78.6 Å². The slab was cut from the bulk crystal, with 5 atomic layers. The lowest 2 are held at the bulk's places.", "search": "Basin hopping with short anneals, on the learned potentials PET-MAD-XS and PET-MAD-S (1.6), which have no spin, tried 11,605 structures, with the added atoms on the surface, in its bonds and beneath it. From the lowest, 200 more were tried on another learned potential. The lowest structures on like materials, at a lower coverage (repeated at other sites) and with other added elements were also tried here, first on a learned potential. The surface's own atoms could move, but none was added or lost. A structure didn't count if a molecule had come off, if two like added atoms had bonded, if one lay among the held atoms, or if it stood over 6 Å above the starting top. DFT calculated 20 of them and relaxed 14, with PET-MAD-S choosing the optimiser's steps. The lowest in this cell needn't be the real surface's form, nor one that it can reach.", "known_errors": "This kind's check against measurements passed for structures, and missed for energies and levels. In r²SCAN+rVV10, 25 bond lengths of adatoms on metals, Si and Ge were off by a mean 1.3% (0.03 Å), and the commonest site was right in all 30 layers, though for I on Ni(100) the lowest structure was a rebuilt one, and not the measured overlayer. It overbound H, O, Cl and I on metals by a mean 12% of the bond to the free atom (0.41 eV in 14 cases, against a mark of 8%), and by 28% in the four with a halogen. On those 14, rev-vdW-DF2 erred by 12% and RPBE by 5%. They take the lowest calculated coverage, which can be below the measured one. In r²SCAN+rVV10, eight changes of a work function, ionisation energy or electron affinity were off by a mean 38% (0.51 eV, against a mark of 25%), and 11 of 12 measured signs were right. The largest error was 87% (2.6 eV), for O on diamond, where the search found a rebuilt layer that the real surface needn't have. Against nine measured enthalpies of reactions among main-group gases, the bare electronic energies were off by a mean 2% (0.16 eV) in r²SCAN+rVV10, 8% in RPBE, 5% in rev-vdW-DF2 and 2% in HSE06. Against four of tungsten's fluorides, which also lack spin–orbit coupling, r²SCAN+rVV10 overbound by a mean 7% (0.9 eV). Removal energies haven't been checked against measurements, and aren't etch rates. They can jump by several eV between coverages, with how well the hole heals. Of about 1,600 whose remaining atoms another calculation also reached, a fifth were over 10% lower with the rest in its lowest known form. RPBE's removal energies can be far below the others'. In one test each on Si, TiN and HfO₂, relaxing the slabs in RPBE at its own volume raised them by 1, 5 and 19% (up to 0.65 eV), which closed under a fifth of that difference. A second search, twice as hard and from another seed, ended over 0.05 eV a cell above or below the first in 3 of 78 plain overlayers, and in 33 of 76 rebuilt layers. Those 33 differed by a median 3% of the mean reaction energy (0.04 eV), and four by over 10%. On the same structures and one k-point, VASP differed from our DFT code by a mean 0.7% in both 173 reaction energies (0.01 eV) and 100 removal energies (0.03 eV). Lower structures can still have been missed. A rebuilt layer's shift of levels depends on the structure that its search ended in, which all the methods share. In 76 such layers a second search moved it by a mean 22% (0.24 eV) in r²SCAN+rVV10, and by up to 2 eV, with a change of sign. It moved 78 plain overlayers' shifts by a mean 4%, and seven of those by 0.05 to 0.5 eV.", "doubts": ["Some of these results are doubtful; see the notes after them."], "lowest_structure_in_r²SCAN+rVV10": "Back bonds broken in the cell: 8. Added atoms that lie beneath a neighbour: 0. Atoms other than H, N, O, S and halogens that lie over 1.2 Å from the starting places that they best match: 1 Pd (up to 4.5 Å; 1 lifted by over 1.5 Å, and at most 2.4). New bonds among the surface's own atoms: 1 Pd–Pd.", "reaction_energies_eV (negative is downhill)": [{"reaction": "1/2 I₂(g) → I(surface)", "mean_from_the_starting_surface": {"r²SCAN+rVV10": -1.58, "RPBE": -0.78, "rev-vdW-DF2": -1.41}, "methods_on_its_sign": "they agree", "mean_from_4_to_6_in_the_cell": {"r²SCAN+rVV10": -0.35, "RPBE": 0.11, "rev-vdW-DF2": -0.35}}, {"reaction": "I(g) → I(surface)", "mean_from_the_starting_surface": {"r²SCAN+rVV10": -2.63, "RPBE": -1.78, "rev-vdW-DF2": -2.52}, "methods_on_its_sign": "they agree"}, {"reaction": "HI(g) → I(surface) + 1/2 H₂(g)", "mean_from_the_starting_surface": {"r²SCAN+rVV10": -1.53, "RPBE": -0.74, "rev-vdW-DF2": -1.4}, "methods_on_its_sign": "they agree"}], "taking_off_an_atom": {"about": "The energy to take one atom of the surface into the gas, alone or with ligands from within 5 Å. PET-MAD-S ranked up to 12 unlike atoms that have enough within that reach, mostly with only their own and the nearest others, and DFT relaxed what the easiest of those left behind. That had no further search, so each value is an upper bound on its reaction's energy in this cell. A lone atom was taken from a modified site. Bonds and moves are net changes, since a like atom can drop into the hole. Only these products were tried.", "from_this_surface": [{"leaves_as": "PdI(g)", "its_unpaired_electrons_in_r²SCAN+rVV10": 1, "energy_eV": {"r²SCAN+rVV10": 3.3, "RPBE": 2.06, "rev-vdW-DF2": 3.14}, "methods_on_the_sign": "they agree", "bonds_cut": {"Pd–Pd": 2, "Pd–I": 2}, "net_bonds_gained_by_the_rest": {"Pd–I": 1}, "its_ligands": "It had 1 of its 1 ligand already.", "atoms_tried": 10, "largest_move_of_the_rest_Å": 0.81, "doubts": ["Some of these results are doubtful; see the notes after them."], "notes_on_the_results": {"doubts": ["It's magnetic in r²SCAN+rVV10 (20.8 μB over all atoms) but hardly or not at all in RPBE, so that may be r²SCAN's known excess of magnetism.", "In r²SCAN+rVV10 the program warned of: unconfirmed state.", "In RPBE the program warned of: unconfirmed state.", "In rev-vdW-DF2 the program warned of: unconfirmed state."]}}, {"leaves_as": "PdI₂(g)", "its_unpaired_electrons_in_r²SCAN+rVV10": 0, "energy_eV": {"r²SCAN+rVV10": 2.97, "RPBE": 1.07, "rev-vdW-DF2": 2.72}, "methods_on_the_sign": "they agree", "bonds_cut": {"Pd–Pd": 2, "Pd–I": 2}, "net_bonds_gained_by_the_rest": {"Pd–I": -5}, "its_ligands": "It had 2 of its 2 ligands already.", "atoms_tried": 11, "largest_move_of_the_rest_Å": 1.45, "doubts": ["Some of these results are doubtful; see the notes after them."], "notes_on_the_results": {"doubts": ["It's magnetic in r²SCAN+rVV10 (22.4 μB over all atoms) but hardly or not at all in RPBE, so that may be r²SCAN's known excess of magnetism.", "In r²SCAN+rVV10 the program warned of: unconfirmed state.", "In RPBE the program warned of: unconfirmed state.", "In rev-vdW-DF2 the program warned of: unconfirmed state."]}}], "from_the_starting_surface": [{"leaves_as": "Pd(g)", "its_unpaired_electrons_in_r²SCAN+rVV10": 0, "energy_eV": {"r²SCAN+rVV10": 5.48, "RPBE": 3.9, "rev-vdW-DF2": 4.99}, "methods_on_the_sign": "they agree", "bonds_cut": {"Pd–Pd": 9}, "atoms_tried": 1, "largest_move_of_the_rest_Å": 0.06, "doubts": ["Some of these results are doubtful; see the notes after them."], "notes_on_the_results": {"doubts": ["It's magnetic in r²SCAN+rVV10 (23.8 μB over all atoms) but hardly or not at all in RPBE, so that may be r²SCAN's known excess of magnetism.", "In r²SCAN+rVV10 the program warned of: unconfirmed state.", "In RPBE the program warned of: unconfirmed state.", "In rev-vdW-DF2 the program warned of: unconfirmed state."]}}]}, "the_modified_layer": {"about": "All in r²SCAN+rVV10, as means over each group. For the surface's own atoms, two numbers are the values before and after the modification. Bonds are judged by distance. A back bond joins two of the starting surface's atoms, other than H and terminal groups, and counts as broken once it's 25% longer or another atom has gone into it. ICOHP (more negative for a stronger covalent bond, and not a bond energy) and the bond order ICOBI come from our DFT code's own, still provisional projection, and compare only between bonds of the same elements. Bader's charges are left out where their basins are in doubt. Löwdin's depend on the projection, and show only trends.", "added_atoms": [{"atoms": "2 I, bonded to 3 Pd", "height_over_those_Å": 2.16, "Bader_charge_e": -0.06, "Löwdin_charge_e": -0.03, "I–Pd": {"length_Å": 2.699, "range_Å": [2.62, 2.73], "ICOHP_eV": -1.57, "ICOBI": 0.27}}, {"atoms": "1 I, bonded to 9 Pd", "height_over_those_Å": 0.72, "Bader_charge_e": 0.22, "Löwdin_charge_e": 0.41, "I–Pd": {"length_Å": 2.776, "range_Å": [2.74, 2.83], "ICOHP_eV": -1.02, "ICOBI": 0.15}}, {"atoms": "1 I, bonded to 2 Pd", "height_over_those_Å": 1.41, "Bader_charge_e": -0.05, "Löwdin_charge_e": -0.02, "I–Pd": {"length_Å": 2.611, "ICOHP_eV": -2.06, "ICOBI": 0.38}}, {"atoms": "1 I, bonded to 4 Pd", "height_over_those_Å": 1.61, "Bader_charge_e": 0.04, "Löwdin_charge_e": 0.12, "I–Pd": {"length_Å": 2.698, "range_Å": [2.63, 2.77], "ICOHP_eV": -1.53, "ICOBI": 0.26}}, {"atoms": "1 I, bonded to 1 Pd", "height_over_those_Å": 2.6, "Bader_charge_e": -0.27, "Löwdin_charge_e": -0.29, "I–Pd": {"length_Å": 2.618, "ICOHP_eV": -2.13, "ICOBI": 0.45}}], "lowest_and_highest_added_atom_over_the_starting_top_Å": [-0.0, 4.98], "mean_distance_to_the_nearest_like_added_atom_Å": {"I": 3.72}, "the_surface's_atoms": [{"atoms": "9 Pd, bonded to 1 I of the added atoms", "rise_Å": 0.02, "Bader_charge_e": [-0.01, 0.0], "change_of_Löwdin_charge_e": 0.02, "size_of_the_Hirshfeld_moment_μB": [0.38, 0.2], "back_bonds_an_atom": {"before": 10.0, "kept": 9.7, "broken": 0.3, "new": {"Pd": 0.1}}, "kept_back_bonds": {"to": "Pd", "length_Å": [2.753, 2.755], "ICOHP_eV": [-0.89, -0.85], "ICOBI": [0.16, 0.141]}}, {"atoms": "5 Pd, bonded to 2 I of the added atoms", "rise_Å": 0.05, "Bader_charge_e": [-0.04, 0.0], "change_of_Löwdin_charge_e": 0.07, "size_of_the_Hirshfeld_moment_μB": [0.35, 0.13], "back_bonds_an_atom": {"before": 9.0, "kept": 8.0, "broken": 1.0}, "kept_back_bonds": {"to": "Pd", "length_Å": [2.754, 2.768], "ICOHP_eV": [-0.91, -0.82], "ICOBI": [0.17, 0.139]}}, {"atoms": "1 lifted Pd, bonded to 3 I of the added atoms", "rise_Å": 2.38, "Bader_charge_e": [-0.04, 0.11], "change_of_Löwdin_charge_e": 0.18, "size_of_the_Hirshfeld_moment_μB": [0.35, 0.04], "back_bonds_an_atom": {"before": 9.0, "kept": 1.0, "broken": 8.0, "new": {"Pd": 1.0}}, "kept_back_bonds": {"to": "Pd", "length_Å": [2.751, 2.633], "ICOHP_eV": [-0.96, -1.11], "ICOBI": [0.18, 0.211]}}], "broken_back_bonds_in_the_cell": 8, "the_cell's_net_and_summed_absolute_moments_μB": {"before": [24.22, 24.2], "after": [19.71, 19.7]}}, "levels_eV": {"work_function_before_and_after": {"r²SCAN+rVV10": [5.26, 5.74], "RPBE": [5.03, 5.44], "rev-vdW-DF2": [5.5, 5.67]}, "its_change": {"r²SCAN+rVV10": 0.48, "RPBE": 0.41, "rev-vdW-DF2": 0.17}}, "other_structures": {"others_that_r²SCAN+rVV10_relaxed_to_within_0.01_to_0.2_eV_a_cell": 3, "some_with_other_sites_or_bonds (which needn't be the next lowest)": [{"r²SCAN+rVV10_energy_above_this_one_eV_a_cell": 0.03, "added_atoms": "2 I bonded to 4 Pd; 1 I bonded to 1 Pd; 1 I bonded to 2 Pd; 1 I bonded to 3 Pd; 1 I bonded to 9 Pd. Broken bonds of the surface's own: 8. New ones: 2."}, {"r²SCAN+rVV10_energy_above_this_one_eV_a_cell": 0.36, "added_atoms": "2 I bonded to 1 Pd; 2 I bonded to 3 Pd, in an fcc hollow; 2 I bonded to 3 Pd, in an hcp hollow. Broken bonds of the surface's own: 0."}]}, "structure": {"about": "Relaxed in r²SCAN+rVV10, in Cartesian Å, and without its 36 deepest atoms.", "cell": [[9.529, 0.0, 0.0], [-4.765, 8.253, 0.0], [0.0, 0.0, 28.0]], "added": ["I 7.26 2.15 15.96", "I 4.52 1.63 13.63", "I 0.04 2.79 13.21", "I 2.37 6.84 13.21", "I -2.46 6.75 13.15", "I 3.95 4.15 10.98"], "others": ["Pd 7.08 1.94 13.36", "Pd 3.98 1.32 11.08", "Pd 6.34 0.03 11.04", "Pd 1.53 5.49 11.04", "Pd 1.59 2.73 11.04", "Pd 1.58 0.03 11.03", "Pd 4.00 6.93 11.03", "Pd -0.77 6.86 11.02", "Pd -0.83 4.14 11.01", "Pd 8.72 1.37 10.99", "Pd 6.35 5.48 10.98", "Pd 6.36 2.75 10.96", "Pd -1.59 8.24 8.76", "Pd 0.78 6.89 8.76", "Pd 3.17 2.72 8.76", "Pd 0.79 1.36 8.75", "Pd 0.80 4.13 8.75", "Pd 5.56 1.35 8.74", "Pd 7.93 0.02 8.74", "Pd -1.57 5.50 8.73", "Pd 5.55 6.89 8.73", "Pd 3.16 5.53 8.72", "Pd -1.57 2.75 8.71", "Pd 5.58 4.13 8.70"]}, "notes_on_the_results": {"doubts": ["It's magnetic in r²SCAN+rVV10 (19.7 μB over all atoms) but hardly or not at all in RPBE, so that may be r²SCAN's known excess of magnetism.", "In r²SCAN+rVV10 the program warned of: unconfirmed state.", "In RPBE the program warned of: unconfirmed state.", "In rev-vdW-DF2 the program warned of: unconfirmed state.", "Of the starting surface: It's magnetic in r²SCAN+rVV10 (24.2 μB over all atoms) but hardly or not at all in RPBE, so that may be r²SCAN's known excess of magnetism."]}, "run_times": ["r²SCAN+rVV10 relaxation of the starting surface in our DFT code, with other functionals' single points (60 atoms): 1,795 s on 16 vCPUs (AMD EPYC).", "r²SCAN+rVV10 relaxations of a gas in our DFT code, with other functionals' single points, 7 runs (1 to 3 atoms): 29 to 1,862 s each on 8 vCPUs (AMD EPYC, AMD EPYC 9755, Intel Xeon).", "relaxations with the treatment undone, on the learned potential PET-MAD-S (1.6): 25 s on 32 vCPUs (AMD EPYC 9755).", "r²SCAN+rVV10 relaxations of the surfaces that products leave behind, in our DFT code, with other functionals' single points, 2 runs (59 to 64 atoms): 1,076 to 4,057 s each on 32 vCPUs (AMD EPYC, Intel Xeon 6975P-C).", "basin hopping on the learned potentials PET-MAD-XS and PET-MAD-S (1.6), 2 runs (66 atoms): 670 to 840 s each on 16 vCPUs (AMD EPYC).", "random changes to structures, with no calculation: 7 s on 4 vCPUs (AMD EPYC).", "relaxations with a learned potential, and not DFT, 2 runs (66 atoms): 1 to 21 s each on one shared H100.", "r²SCAN+rVV10 relaxations of a coverage's candidates in our DFT code, with other functionals' single points (66 atoms): 14,152 s on 32 vCPUs (AMD EPYC 9755).", "a look for atoms to remove, on the learned potential PET-MAD-S (1.6): 57 s on 32 vCPUs (AMD EPYC 9755)."]}